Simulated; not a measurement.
{"formula": "Cs2CuI2Br4", "space_group": "I4/mmm", "property": "magnetic ground state among collinear orders", "method": {"name": "r²SCAN+rVV10", "program": "dft", "known_error": "On insulators without a U in our tests, it told rightly whether a magnet has a net moment or is an antiferromagnet in 124 of 135, missed measured ordered moments by 0.4 μB on average, and gave an order to 9 of 22 that really have none. Its competing phases and elements may have used any of our builds. Put on one zero, their energies agreed within 0.13 meV per atom in nine of ten, but about one magnetic run in fifty ended in another state."}, "notes": ["The moments are spins alone, and a site's is that within a sphere whose radius is about 0.4 of its atom's shortest bond.", "The values with spin–orbit coupling rest on a further run, with no atom moved and the spins started along c. All the others leave it out.", "Without a U, the gap in r²SCAN+rVV10 of a compound with moments on an open d shell can be several times too narrow."], "caution": "Some of these results are doubtful; see the notes after them.", "values": {"magnetic_order": "ferromagnetic", "kind_of_order_is_decided_in_this_method": false, "net_moment_μB_per_formula_unit": 1.0, "magnetisation_T": 0.037, "site_moments_μB": {"Cu": 0.44, "Br": 0.1}, "with_spin_orbit": {"sizes_of_spin_moments_μB": {"Cu": 0.44}, "net_spin_moment_μB_per_formula_unit": 0.99}, "without_it_on_the_same_k_points": {"sizes_of_spin_moments_μB": {"Cu": 0.44}, "net_spin_moment_μB_per_formula_unit": 1.0}, "list_of_orders": [{"order": "spins opposed in half of the Cu–Cu pairs at 7.46 Å", "energy_meV_per_magnetic_atom": -0.2}, {"order": "spins opposed in all of the Cu–Cu pairs at 7.46 Å", "energy_meV_per_magnetic_atom": -0.1}, {"order": "parallel spins", "energy_meV_per_magnetic_atom": 0}, {"order": "no moments", "energy_meV_per_magnetic_atom": 181}]}, "structure": {"cell": {"a": 8.416, "c": 8.998}, "sites": [["Cs", "4d", 0, 0.5, 0.25], ["Cu", "2a", 0, 0, 0], ["I", "4e", 0, 0, 0.3473], ["Br", "8h", 0.2029, 0.2029, 0]], "relaxed_in": "r²SCAN+rVV10", "starting_structure": "a calculated one from the Alexandria database"}, "ground_state": {"method": "r²SCAN+rVV10", "program": "dft", "energy_above_hull_meV_per_atom": 45}, "notes_on_the_results": {"notes": ["By their coarse meshes of k-points, the list's energies can be several meV off.", "The crystal's relaxation began in space group P-1 with 9 atoms in the primitive cell, and ended within 0.03 Å of the higher symmetry of space group I4/mmm.", "The magnetic order is undecided, since the lowest states are too close to rank with confidence. One of them has opposed spins and no net moment, and the values are for another. The spins lie 7.5 Å or more apart and hardly couple, so they would be paramagnetic at all but the lowest temperatures.", "No state is clearly lower than this one, of those found from eight collinear starts. The list's distances and energies, per Cu, are from rougher runs with fewer k-points, on the structure relaxed from parallel spins. With the two compared states relaxed and with the full k-points, the best other state lies 0.2 meV per Cu lower. That is so slight that parallel spins are shown by convention. In the list, the state at +181 is a metal."]}}